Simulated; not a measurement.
{"formula": "K3Ni2O4", "space_group": "P2_1/m", "property": "relaxed structure and formation energy", "method": {"name": "r²SCAN+U (U = 2.4 eV on Ni)", "program": "dft", "known_error": "On oxides and halides with a U in our tests, it missed measured formation enthalpies by 0.03 eV per atom and volumes by 1% on average. Its competing phases and elements may have used any of our builds. Put on one zero, their energies agreed within 0.13 meV per atom in nine of ten, but about one magnetic run in fifty ended in another state."}, "notes": ["A learned potential took the relaxation's first steps, and DFT finished it. No distortion of lower symmetry was looked for, except any that an order of spins or orbitals brings, so the crystal may be unstable against one.", "The hull is built from a list of measured and predicted phases of these elements, in the same method. Most of those were relaxed by a learned potential and then loosely by DFT, which in a few left the potential's cell as it was.", "The energies of the metals with a U, and of O₂, F₂ and Cl₂, each have a shift that is fitted to measured formation enthalpies.", "A label such as K1 counts that element's sites, in the structure's order.", "The formation energy is relative to bcc K, Ni's fitted energy and O₂'s fitted energy.", "Our list of phases has no other structure of this formula, so none was compared.", "In our tests on oxides, the gap in r²SCAN with a U missed measured ones by 0.5 eV on average, and was about as often too wide as too narrow.", "r²SCAN+U can choose the wrong magnetic order, or give one to a crystal that really has none.", "With a U, an order of the d orbitals can distort a crystal far more than it really does."], "caution": "Some of these results are doubtful; see the notes after them.", "values": {"formation_energy_eV_per_atom": -1.326, "energy_above_hull_meV_per_atom": 0, "band_gap_eV": 0.96, "gap_is_direct": false, "least_direct_gap_eV": 1.02, "density_g_per_cm3": 3.45, "volume_Å3_per_atom": 15.95, "magnetic_order": "ferromagnetic", "kind_of_order_is_decided_in_this_method": false, "net_moment_μB_per_formula_unit": 1.0, "dimensions_of_bonding": 3, "is_polar": false, "nearest_neighbours_Å": {"Ni–O": 1.79, "K–O": 2.6}, "neighbours": {"K1": "4 O (2 at 2.60 and 2 at 2.64 Å) [KO₄, all to one side, with angles of 65, 66, 87 and 122°]", "K2": "6 O at 2.69 to 2.91 Å", "Ni1": "4 O (2 at 1.79 and 2 at 1.87 Å) [NiO₄ square, angles 84 to 96°]", "Ni2": "4 O at 1.87 Å [NiO₄ square, angles 82 to 98°]", "O1": "2 Ni at 1.87 Å (93° apart) and 4 K at 2.60 to 2.83 Å", "O2": "2 Ni at 1.79 and 1.87 Å (95° apart) and 4 K at 2.64 to 2.91 Å"}, "shortest_distances_of_other_pairs_Å": {"Ni–Ni": 2.7, "K–K": 3.1, "K–Ni": 3.16}, "lowest_mixture_of_other_formulas": [{"formula": "K3NiO3", "space_group": "C2/m", "share_of_atoms": 0.778, "formation_energy_eV_per_atom": -1.338, "structure_is_by_analogy": true}, {"formula": "NiO", "space_group": "Fm-3m", "share_of_atoms": 0.222, "formation_energy_eV_per_atom": -1.234, "structure_is_from": "the Materials Project"}], "energy_above_that_mixture_meV_per_atom": -11}, "measured": ["Measured at an unlisted temperature, in space group Cmcm: a = 6.040 Å, b = 9.040 Å and c = 10.560 Å (Zentgraf et al., Zeitschrift für anorganische und allgemeine Chemie 462, 92, 1980; COD 1528246). The relaxed volume is 0.4% smaller. The relaxed crystal is less symmetric than the measured one: its cell's shape differs by strains of up to 1.0%, and its atoms are displaced by up to 0.06 Å.", "Measured on K3Ni2O4 (Cmcm): volume 16.02 Å³/atom (diffraction)."], "structure": {"cell": {"a": 5.386, "b": 10.525, "c": 5.472, "beta": 112.19}, "sites": [["K", "2e", 0.2924, 0.25, 0.7078], ["K", "4f", 0.3472, 0.5719, 0.6472], ["Ni", "2a", 0, 0, 0], ["Ni", "2e", 0.9381, 0.25, 0.0745], ["O", "4f", 0.1378, 0.1159, 0.2772], ["O", "4f", 0.2602, 0.616, 0.1337]], "relaxed_in": "r²SCAN+U (U = 2.4 eV on Ni)", "before_relaxation": {"source": "a measured one from the Crystallography Open Database", "space_group": "Cmcm", "cell": {"a": 6.04, "b": 9.04, "c": 10.56}, "sites": [["K", "4c", 0, 0.2969, 0.25], ["K", "8f", 0, 0.3491, 0.5707], ["Ni", "4a", 0, 0, 0], ["Ni", "4c", 0, 0.9345, 0.25], ["O", "16h", 0.2044, 0.0678, 0.6163]]}}, "notes_on_the_results": {"notes": ["Another state ties with parallel spins, which are shown by convention.", "The lowest orders that were compared lie within 1 meV per magnetic atom of each other, so in this method the crystal would order only below about 10 K, if at all, unless other pairs of spins couple more strongly.", "The crystal's structure is within 0.1 Å of space group Cmcm.", "The crystal's relaxation began in space group Cmcm with 18 atoms in the primitive cell, and didn't keep that symmetry.", "Through its 4 O, each Ni shares edges with 2 Ni. That count leaves out K.", "The magnetic order is undecided, since the lowest states are too close to rank with confidence.", "The gap depends on the order: in r²SCAN+U and on the same k-points, another state, with opposed spins and no net moment, has a gap that is 0.06 eV wider.", "Occupations of the d shells' natural orbitals, out of 1 for each spin, with U = 2.4 eV on Ni: Ni1, majority 1.00 × 3, 0.95, 0.57 and minority 1.00 × 2, 0.95, 0.45, 0.33; Ni2, majority 1.00 × 2, 0.99, 0.91, 0.38 and minority 1.00, 0.98, 0.96, 0.91, 0.38.", "The electrons with a U may settle in several states, and this is the lowest that a search found in this cell. The orbitals with a U have less symmetry than the starting structure, and the atoms were free to follow.", "The band gap is indirect, from a point near k = (0.03, 0.39, −0.04) to the zone-boundary point k = (0, 0, 0.5). Both edges of the gap belong to the minority spin. The least direct gap within one spin lies at a point near k = (0, 0.28, 0.48). Here k is in the reciprocal axes of the conventional cell."]}, "run_times": {"relaxation_and_ground_state": ["r²SCAN+U single point, 12 runs: from 10 s (18 atoms, 18 k-points, spin-polarised, light settings) to 2.0 min (36 atoms, 72 k-points, spin-polarised) on 4 vCPUs, summing to 7.2 min.", "r²SCAN+U single point, 16 runs (spin-polarised, light settings): from 13 s (18 atoms, 90 k-points) to 76 s (36 atoms, 40 k-points) on 16 vCPUs (AMD EPYC), summing to 8.7 min.", "r²SCAN+U search for the lowest filling of the orbitals, 4 runs (18 atoms, spin-polarised, light settings): from 20 s (12 k-points) to 8.4 min (16 k-points) on 4 vCPUs, summing to 16 min.", "r²SCAN+U relaxation, 4 runs (18 atoms, spin-polarised): from 51 s (132 k-points, 2 steps) to 2.1 min (90 k-points, 6 steps) on 4 vCPUs, summing to 5.5 min.", "r²SCAN+U relaxation (18 atoms, 144 k-points, spin-polarised, 2 steps): 5 s on one H100 GPU.", "r²SCAN+U single point, 7 runs (spin-polarised, light settings): from 33 s (18 atoms, 168 k-points) to 57 s (36 atoms, 84 k-points) on 16 vCPUs (AMD EPYC), summing to 5.1 min.", "r²SCAN+U single point with band energies, 2 runs (18 atoms, 144 k-points, spin-polarised): 35 s (bands at 45 k-points) and 60 s (bands at 161 k-points) on 16 vCPUs (Intel Xeon).", "r²SCAN+U single point with band energies (18 atoms, 144 k-points, bands at 15 k-points, spin-polarised): 49 s on 4 vCPUs (AMD EPYC 9R45).", "Together these used 6.1 vCPU-hours and 5 s of an H100."]}}